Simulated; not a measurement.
{"formula": "La3RuAg2", "space_group": "Immm", "property": "orbital make-up of the electronic states", "method": {"name": "r²SCAN, with Löwdin's projections of the states", "program": "our DFT code", "known_error": "In our tests on 61 crystals, our DFT code and VASP agreed within 0.05 eV on a centre and 1 point on a share nine times in ten, but another choice of orbitals often changes a share by 10 to 60% of itself, and typically moves a centre by 0.1 eV, or by 0.3 for an early metal's d and 0.7 for a metal's p."}, "notes": ["Our DFT code projects the states on free atoms' orbitals, made orthogonal by Löwdin's method, and our own script averages over energy, so counts and shares are approximate.", "A shell's centre is the mean energy of the middle 80% of its filled states, over all its element's atoms, and its marks are the means around their 10% and 90% points. Its count includes its share of the bonds, so a formally empty shell has one too.", "Energies are from the Fermi level, and states are counted down to −12 eV, or −17 for La 5d. A shell may have gaps between its marks, so its centre is a mean and needn't be a level. Weight in a distant band can pull a mark far out, and the centre too.", "Densities of states are of both spins, and are converged to about 5%, except beside narrow peaks and in dips. Those at the Fermi level are averaged over about 0.1 eV, so beside a steep edge they take in its tail.", "The rest of the states lies in shells that aren't named, such as most elements' outer s, or in no orbital, as between the atoms. Most metals' empty p shells aren't projected on, so their neighbours' counts and shares take in part of that weight.", "The d shell of La is wide enough to take in part of the neighbours' states, so its weight in the filled states and at the Fermi level can be too high.", "The f shell of La is empty in the free atom, so its count is mixed in from other states, and its weight in the filled states and at the Fermi level depends much on the projection."], "values": {"filled_shells": {"La 5d": {"electrons_per_atom": 2.1, "centre_eV": -1.75, "lower_mark_eV": -3.9, "upper_mark_eV": -0.3}, "La 4f": {"electrons_per_atom": 0.2, "centre_eV": -1.59, "lower_mark_eV": -3.7, "upper_mark_eV": -0.3}, "Ru 4d": {"electrons_per_atom": 7.4, "centre_eV": -1.9, "lower_mark_eV": -2.5, "upper_mark_eV": -1.3}, "Ag 4d": {"electrons_per_atom": 9.8, "centre_eV": -5.22, "lower_mark_eV": -5.4, "upper_mark_eV": -5.0}}, "states_at_the_fermi_level_per_eV_per_atom": 0.72, "mean_states_per_eV_per_atom_in_ranges_from_the_fermi_level": {"−1.5 to 0 eV": 0.63, "−0.3 to 0 eV": 0.69, "0 to 0.3 eV": 0.75, "0 to 1.5 eV": 1.06}, "shares_at_the_fermi_level_percent": {"La 5d": 61, "Ru 4d": 5, "La 4f": 5, "Ag 4d": 1, "the rest": 27}, "states_at_the_fermi_level_per_eV_per_atom_of_its_element": {"La 5d": 0.87, "La 4f": 0.076, "Ru 4d": 0.23, "Ag 4d": 0.027}}, "structure": {"cell": {"a": 4.097, "b": 6.081, "c": 13.966}, "sites": [["La", "2a", 0, 0, 0], ["La", "4i", 0, 0, 0.3649], ["Ru", "2d", 0.5, 0, 0.5], ["Ag", "4j", 0.5, 0, 0.1832]], "relaxed_in": "r²SCAN", "starting_structure": "a calculated one from the Alexandria database"}, "ground_state": {"method": "r²SCAN", "program": "our DFT code", "energy_above_hull_meV_per_atom": 116, "magnetic_order": "none"}, "notes_on_the_results": {"notes": ["Within 1.5 eV of the Fermi level the density of states, per eV and atom and averaged over about 0.1 eV, is highest (1.53) at the lower end of that range. Within 1.5 eV of the Fermi level it is lowest (0.25) at −0.90 eV."]}, "run_times": {"this_property": ["Our DFT code, r²SCAN single point with density of states (6 atoms, 9×9×9 k-mesh, 17×17×17 k-mesh for the density of states): 60 s on 16 vCPUs (Intel Xeon)."]}}